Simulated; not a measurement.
{"formula": "K2MgZrSe4", "space_group": "P2/m", "property": "Bader charges", "method": {"name": "r²SCAN+rVV10, with Bader's analysis of the density", "program": "our DFT code", "known_error": "In our tests on over 100 crystals, our DFT code's and VASP's mean charges of an element differed by 0.01 e in the median, and by about 0.3 e at most, in perchlorates, where our DFT code's match a calculation with all the electrons."}, "notes": ["Sites are numbered by element in the order of the structure's list, and are given only where an element's atoms differ by 0.05 e or more.", "A Bader charge is not an oxidation state: in a salt it's usually smaller, and in an alloy it also counts how the atoms share the space.", "Our own script averages the atoms' charges, and gives any maximum of the density on a bond between two like atoms of a non-metal or metalloid to those atoms.", "The remaining notes are on the crystal's structure and ground state.", "The gap in r²SCAN+rVV10 is typically 20 to 30% too narrow, by our tests."], "values": {"mean_charges_e": {"K": 0.79, "Mg": 1.69, "Zr": 2.1, "Se": -1.34}, "charges_of_unlike_sites_e": {"Se1": -1.39, "Se2": -1.29}, "mean_basin_volumes_Å3": {"K": 20.8, "Mg": 6.2, "Zr": 13.7, "Se": 36.3}}, "structure": {"cell": {"a": 6.924, "b": 3.983, "c": 7.846, "beta": 107.21}, "sites": [["K", "1a", 0, 0, 0], ["K", "1e", 0.5, 0.5, 0], ["Mg", "1f", 0, 0.5, 0.5], ["Zr", "1g", 0.5, 0, 0.5], ["Se", "2m", 0.2379, 0, 0.6943], ["Se", "2n", 0.2732, 0.5, 0.2991]], "relaxed_in": "r²SCAN+rVV10", "starting_structure": "a calculated one from the Alexandria database"}, "ground_state": {"method": "r²SCAN+rVV10", "program": "our DFT code", "energy_above_hull_meV_per_atom": 0, "magnetic_order": "none"}, "run_times": {"this_property": ["Our DFT code, r²SCAN+rVV10 single point with Bader charges (8 atoms, 200 k-points): 38 s on 4 vCPUs (Intel Xeon)."]}}